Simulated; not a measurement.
{"material": "amorphous SiO₂/largely crystalline HfO₂ with an oxide layer of 75% Tm and 25% Po", "family": "dipole layers between amorphous silica and largely crystalline hafnia", "design": {"dopant": "Po", "codopant": "Tm", "share": 75}, "added_cations_1e14_per_cm2": {"Po": 1.81, "Tm": 5.44}, "method": "Learned potentials made this structure. NEP89 quenched the two films, and PET-MAD relaxed them, and then, with every mass set to 25 u, melted the middle of the stack at 5000 K, held it at 3200 K for 4.5 ps, cooled it to 1400 K in 9 ps and then to 100 K, and relaxed it. r²SCAN in our DFT code at 500 eV (PAW, Γ point, dipole correction) then relaxed it for up to 12 steps, towards 0.12 eV/Å. Atoms tagged 0 stayed where the potentials put them, and those tagged 2 moved as one body. The undoped stacks' and crystalline oxides' values were calculated beforehand in our DFT code, with the same PAW files. A threshold shift is the vacuum step of a blank, which is the same stack with a layer of HfO₂, less this stack's. The learned potential is poor for open 4f shells, so it melted Lu in place of Tm, and only the DFT relaxation tells the two apart. There Tm is trivalent, with its 4f electrons held in the core, so their levels are left out of the gap.", "check_against_measurements": "This method missed its check: for six elements, differences between mean shifts were 0.32 V off, where 0.25 was allowed and predicting no change gives 0.44. That supports a large change's direction, and not its size. The other quantities are unchecked. No measured shift was compared for Po. No measured shift was compared for Tm.", "limits": "There is no silicon channel, gate metal or fixed charge, and the layer was put at the interface by hand. The potentials have no explicit long-range electrostatics. PET-MAD's energies favour large dipoles more than r²SCAN's do, so it probably exaggerates differences between layers. The slab's free faces can set its gap. The melt's height is fixed by an assumed volume for each oxide, which the added thickness mostly repeats.", "note": "This is one small glass. Its step scatters from glass to glass by 0.6 to 1.2 V, depending on the layer, so only the mean of many is a prediction. A state's shares are as our DFT code divides it among the atoms, and another division would give other shares.", "caution": "Some of these results are doubtful; see the notes after them.", "zero_of_the_shifts": "The blank only adds HfO₂ to HfO₂, which should shift nothing, yet its vacuum step lies 0.26 ± 0.05 V from that of the stack with no layer, for an unknown cause. So the zero of these shifts is unsure by about that much, and those from the blank were mostly more negative than the measured ones.", "threshold_shift_of_all_cells_V": {"mean": -0.529, "standard_error": 0.073, "cells": 125, "mean_from_the_stack_with_no_layer": -0.262}, "r2SCAN": {"vacuum_step_hafnia_less_silica_eV": -1.329, "slab_gap_eV": 3.002, "highest_filled_state_shares": {"O": 0.95, "Si": 0.0, "Hf": 0.05, "Tm": 0.0, "Po": 0.01}, "lowest_empty_state_shares": {"O": 0.47, "Si": 0.03, "Hf": 0.0, "Tm": 0.02, "Po": 0.48}, "threshold_shift_V": -0.289, "largest_force_left_eV_per_angstrom": 0.089, "dopants": {"Po": {"effective_coordination_number": 4.1, "oxygen_bond_angstrom": 2.123, "share_of_its_oxygens_on_Si": 0.33, "share_of_its_oxygens_on_Hf": 0.56}, "Tm": {"effective_coordination_number": 5.34, "oxygen_bond_angstrom": 2.226, "share_of_its_oxygens_on_Si": 0.42, "share_of_its_oxygens_on_Hf": 0.54}}, "Si_O_Si_bridges": 42, "oxygens_on_one_Si": 12, "O_O_bonds": 0}, "structure_from_the_learned_potentials": {"cell_angstrom": [10.5, 10.5, 29.0], "elements": "O O O O Si O Si O O O O O Si O O Si Si Si O Si Si O O O Si O Si O O Si O O O Si O O O O O Si Si O O Si O O O O O Si Si O O O O O O Si Si O Si O O O Si Si O O Si O O Si O O Hf Hf O O O O O O O O O Hf Hf O Hf O Hf Hf Hf Hf O O Hf O Hf O O O O O O O O Hf Hf O Hf Hf Hf O O O Hf O O O O O O Hf O Hf O O O O O O Hf Hf O O O Hf O O O O Hf Hf O Tm Po O O O O Tm Tm Tm O Tm Tm O O O O O O O Po", "tags": "101100001101111010111001000011101101111100010001011101000000111001010010112112121122211212111222212212111212222211222221211211111212212111122212111111111111111111111", "positions_angstrom": [[5.052, 8.322, 12.853], [8.443, 6.073, 7.682], [6.53, 6.357, 11.832], [5.411, 0.157, 11.881], [9.724, 2.888, 8.164], [2.887, 0.908, 7.868], [4.263, 3.494, 6.836], [10.034, 6.24, 5.672], [0.906, 8.988, 9.964], [0.712, 0.054, 12.027], [4.219, 4.968, 6.169], [8.387, 8.293, 12.01], [3.503, 1.797, 9.132], [4.58, 7.414, 10.361], [8.982, 5.93, 12.765], [7.697, 0.242, 5.693], [9.29, 4.365, 13.186], [8.454, 5.959, 6.049], [7.095, 1.836, 10.935], [3.262, 4.923, 11.431], [5.076, 7.051, 11.884], [3.634, 6.554, 8.031], [2.22, 6.694, 5.866], [9.192, 3.445, 11.746], [1.938, 1.7, 6.782], [7.77, 4.581, 5.459], [6.352, 8.117, 5.953], [4.83, 7.526, 5.809], [8.731, 6.38, 10.216], [6.071, 0.635, 10.501], [7.642, 4.123, 9.638], [3.028, 2.708, 6.08], [8.92, 8.823, 8.833], [8.69, 5.276, 9.07], [8.655, 2.882, 6.976], [9.233, 2.032, 9.471], [3.888, 10.401, 14.013], [3.926, 6.021, 12.554], [2.541, 1.954, 10.429], [8.251, 2.858, 10.506], [7.491, 9.409, 8.336], [9.236, 10.458, 5.25], [0.541, 7.594, 7.767], [1.432, 9.168, 11.517], [6.641, 9.567, 5.221], [3.904, 3.24, 8.428], [10.012, 4.357, 8.798], [6.784, 9.93, 9.692], [6.643, 8.289, 7.536], [3.753, 6.238, 9.587], [1.733, 7.808, 16.143], [3.032, 9.478, 11.594], [7.672, 0.173, 7.327], [1.054, 7.947, 12.522], [0.144, 10.117, 7.534], [0.609, 8.67, 5.366], [5.844, 3.1, 6.665], [0.024, 8.908, 8.615], [0.727, 7.261, 6.167], [7.322, 1.73, 5.141], [8.092, 6.792, 11.645], [2.542, 3.943, 12.449], [2.349, 5.898, 10.42], [1.306, 0.767, 5.61], [0.179, 10.134, 5.904], [4.278, 9.76, 12.619], [0.671, 2.4, 7.582], [3.097, 7.6, 15.285], [3.73, 6.478, 6.433], [7.495, 7.1, 5.407], [4.921, 1.159, 9.518], [7.357, 3.101, 6.048], [7.527, 3.161, 18.386], [2.645, 4.925, 15.731], [7.389, 7.203, 23.431], [1.028, 3.846, 19.704], [9.893, 7.307, 18.368], [8.537, 1.953, 23.859], [7.284, 8.809, 19.885], [8.863, 3.704, 22.046], [5.187, 1.978, 20.109], [10.171, 9.029, 20.232], [3.287, 5.449, 23.856], [0.89, 3.7, 21.853], [0.85, 8.952, 23.811], [1.194, 0.068, 19.821], [9.186, 1.955, 18.477], [8.538, 8.951, 23.859], [6.07, 3.861, 19.671], [6.138, 3.705, 21.846], [7.444, 9.985, 15.275], [3.64, 2.057, 18.236], [1.052, 7.251, 19.624], [7.39, 3.703, 23.432], [3.293, 8.956, 23.855], [6.097, 8.954, 23.8], [4.729, 8.955, 22.326], [2.304, 1.782, 19.702], [9.981, 8.953, 22.337], [3.292, 1.953, 23.855], [9.713, 2.178, 16.434], [3.609, 3.703, 22.038], [7.832, 0.55, 19.023], [10.064, 3.935, 18.282], [1.871, 7.002, 17.571], [3.613, 7.204, 22.046], [2.113, 3.61, 17.923], [4.728, 1.955, 22.325], [7.392, 0.202, 23.432], [0.848, 1.954, 23.814], [9.98, 1.954, 22.338], [2.142, 3.702, 23.436], [5.968, 0.02, 19.685], [7.83, 7.823, 14.914], [8.862, 7.206, 22.041], [6.092, 5.454, 23.803], [2.142, 7.203, 23.436], [6.139, 7.202, 21.844], [0.891, 7.206, 21.852], [4.933, 5.457, 20.265], [3.612, 0.206, 22.039], [2.25, 5.541, 19.561], [4.712, 3.805, 18.106], [2.147, 0.203, 23.437], [5.786, 8.986, 16.049], [5.955, 7.188, 19.621], [10.227, 2.075, 20.192], [4.726, 0.332, 18.067], [2.156, 8.921, 19.557], [0.845, 5.457, 23.804], [4.843, 6.655, 17.919], [8.535, 5.456, 23.855], [4.726, 5.453, 22.328], [3.234, 5.404, 17.693], [6.096, 1.956, 23.799], [4.862, 8.878, 20.203], [10.259, 5.48, 20.217], [8.809, 5.573, 18.371], [7.352, 7.464, 17.867], [8.865, 0.203, 22.046], [0.891, 0.202, 21.856], [6.14, 0.202, 21.846], [8.802, 9.094, 18.647], [9.976, 5.456, 22.331], [2.761, 1.506, 16.525], [3.799, 10.017, 16.028], [6.422, 6.936, 16.092], [10.461, 0.252, 18.241], [1.645, 9.411, 16.369], [8.145, 3.755, 14.082], [7.871, 5.236, 16.623], [7.746, 3.1, 15.939], [2.049, 6.087, 13.968], [9.643, 8.089, 13.672], [6.794, 1.283, 15.577], [0.057, 0.256, 15.823], [1.378, 3.192, 15.785], [4.458, 4.868, 10.304], [0.272, 4.41, 13.894], [9.261, 10.085, 14.302], [0.554, 7.195, 15.2], [1.21, 1.7, 14.206], [7.366, 5.537, 19.706], [8.688, 9.816, 16.769], [1.163, 2.054, 12.15]]}, "structure_after_r2SCAN": {"cell_angstrom": [10.5, 10.5, 29.0], "elements": "O O O O Si O Si O O O O O Si O O Si Si Si O Si Si O O O Si O Si O O Si O O O Si O O O O O Si Si O O Si O O O O O Si Si O O O O O O Si Si O Si O O O Si Si O O Si O O Si O O Hf Hf O O O O O O O O O Hf Hf O Hf O Hf Hf Hf Hf O O Hf O Hf O O O O O O O O Hf Hf O Hf Hf Hf O O O Hf O O O O O O Hf O Hf O O O O O O Hf Hf O O O Hf O O O O Hf Hf O Tm Po O O O O Tm Tm Tm O Tm Tm O O O O O O O Po", "tags": "101100001101111010111001000011101101111100010001011101000000111001010010112112121122211212111222212212111212222211222221211211111212212111122212111111111111111111111", "positions_angstrom": [[4.84, 8.411, 12.858], [8.443, 6.073, 7.682], [6.45, 6.506, 11.823], [5.485, 0.151, 11.905], [9.724, 2.888, 8.164], [2.887, 0.908, 7.868], [4.263, 3.494, 6.836], [10.034, 6.24, 5.672], [0.905, 9.061, 9.924], [0.706, 0.185, 11.984], [4.219, 4.968, 6.169], [8.262, 8.491, 11.724], [3.494, 1.804, 9.127], [4.51, 7.476, 10.345], [8.932, 6.212, 12.647], [7.697, 0.242, 5.693], [9.17, 4.636, 13.039], [8.454, 5.959, 6.049], [7.105, 1.864, 10.94], [3.226, 4.952, 11.426], [4.974, 7.143, 11.878], [3.634, 6.554, 8.031], [2.22, 6.694, 5.866], [9.168, 3.608, 11.665], [1.938, 1.7, 6.782], [7.77, 4.581, 5.459], [6.352, 8.117, 5.953], [4.83, 7.526, 5.809], [8.636, 6.394, 10.155], [6.09, 0.658, 10.498], [7.605, 4.114, 9.56], [3.028, 2.708, 6.08], [8.918, 8.817, 8.822], [8.673, 5.268, 9.044], [8.655, 2.882, 6.976], [9.25, 2.057, 9.498], [3.611, 10.7, 13.732], [3.859, 6.067, 12.543], [2.491, 1.977, 10.375], [8.229, 2.904, 10.478], [7.491, 9.409, 8.336], [9.236, 10.458, 5.25], [0.541, 7.594, 7.767], [1.418, 9.319, 11.442], [6.641, 9.567, 5.221], [3.904, 3.24, 8.428], [10.012, 4.357, 8.798], [6.772, 9.955, 9.672], [6.643, 8.289, 7.536], [3.711, 6.274, 9.587], [1.362, 8.197, 15.89], [3.022, 9.579, 11.394], [7.672, 0.173, 7.327], [0.981, 8.12, 12.437], [0.144, 10.117, 7.534], [0.609, 8.67, 5.366], [5.844, 3.1, 6.665], [0.024, 8.908, 8.615], [0.727, 7.261, 6.167], [7.322, 1.73, 5.141], [7.99, 6.96, 11.513], [2.465, 3.93, 12.362], [2.308, 5.939, 10.424], [1.306, 0.767, 5.61], [0.179, 10.134, 5.904], [4.173, 9.887, 12.501], [0.671, 2.4, 7.582], [2.753, 8.029, 15.064], [3.73, 6.478, 6.433], [7.495, 7.1, 5.407], [4.902, 1.179, 9.569], [7.357, 3.101, 6.048], [7.079, 3.613, 18.058], [2.332, 5.323, 15.566], [6.828, 7.649, 23.048], [0.502, 4.294, 19.355], [9.434, 7.729, 17.961], [7.976, 2.4, 23.476], [6.79, 9.256, 19.514], [8.302, 4.151, 21.663], [4.673, 2.422, 19.733], [9.63, 9.465, 19.847], [2.725, 5.896, 23.474], [0.328, 4.147, 21.47], [0.289, 9.399, 23.429], [0.672, 0.494, 19.464], [8.701, 2.369, 18.102], [7.977, 9.398, 23.476], [5.595, 4.311, 19.309], [5.576, 4.152, 21.464], [7.043, 10.413, 14.824], [3.186, 2.47, 17.962], [0.537, 7.691, 19.278], [6.828, 4.15, 23.05], [2.731, 9.403, 23.472], [5.535, 9.401, 23.417], [4.167, 9.402, 21.943], [1.824, 2.155, 19.389], [9.419, 9.4, 21.954], [2.73, 2.4, 23.472], [9.206, 2.599, 16.091], [3.047, 4.15, 21.655], [7.34, 0.975, 18.625], [9.633, 4.389, 17.849], [1.503, 7.441, 17.33], [3.052, 7.65, 21.663], [1.703, 4.025, 17.69], [4.167, 2.402, 21.943], [6.831, 0.648, 23.049], [0.286, 2.401, 23.431], [9.419, 2.401, 21.955], [1.581, 4.148, 23.053], [5.494, 0.448, 19.332], [7.503, 8.24, 14.577], [8.3, 7.653, 21.658], [5.53, 5.9, 23.42], [1.581, 7.65, 23.054], [5.578, 7.648, 21.462], [0.33, 7.652, 21.469], [4.382, 5.894, 19.836], [3.05, 0.652, 21.656], [1.712, 5.971, 19.304], [4.295, 4.202, 17.728], [1.585, 0.649, 23.055], [5.414, 9.435, 15.686], [5.477, 7.641, 19.239], [9.705, 2.523, 19.818], [4.276, 0.745, 17.716], [1.643, 9.354, 19.26], [0.283, 5.904, 23.421], [4.443, 7.112, 17.518], [7.973, 5.902, 23.473], [4.164, 5.899, 21.945], [2.854, 5.828, 17.512], [5.535, 2.402, 23.416], [4.359, 9.317, 19.814], [9.687, 5.912, 19.834], [8.327, 6.001, 17.999], [6.924, 7.901, 17.501], [8.303, 0.65, 21.664], [0.329, 0.649, 21.474], [5.578, 0.649, 21.463], [8.294, 9.51, 18.234], [9.415, 5.903, 21.949], [2.305, 1.895, 16.258], [3.398, 10.402, 15.771], [6.015, 7.404, 15.711], [9.988, 0.687, 17.858], [1.2, 9.798, 16.041], [7.921, 4.104, 13.826], [7.34, 5.655, 16.263], [7.222, 3.511, 15.62], [1.797, 6.442, 13.77], [9.408, 8.482, 13.468], [6.331, 1.683, 15.139], [-0.364, 0.703, 15.519], [0.991, 3.619, 15.585], [4.422, 4.909, 10.297], [0.131, 4.703, 13.756], [8.91, 10.5, 13.938], [0.228, 7.479, 14.978], [0.821, 2.026, 14.011], [6.859, 5.988, 19.331], [8.215, 10.278, 16.378], [1.031, 2.212, 11.984]]}, "notes_on_the_results": {"known_limit": "Where our DFT code holds a lanthanide's 4f shell in the core, it uses pslibrary's PAW files with an added f projector. That projector was set by agreement with VASP, so a repeat in VASP isn't wholly independent. "}, "run_times": ["melt and quench of 2 cells with the learned potential PET-MAD, 64 runs (165 atoms): 2,279 to 7,648 s each on 4 vCPUs (AMD EPYC, Intel Xeon).", "r²SCAN relaxation in our DFT code, 127 runs (165 atoms): 363 to 1,879 s each on 16 vCPUs (AMD EPYC, Intel Xeon).", "HSE06 single point in our DFT code, 4 runs (165 atoms): 775 to 1,304 s each on 16 vCPUs (AMD EPYC, Intel Xeon)."]}